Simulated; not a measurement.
{"formula": "CuMn5Cl12", "space_group": "C2/m", "property": "effective masses", "method": {"name": "r²SCAN+U+rVV10 without spin–orbit coupling or phonons, as the bare bands' conductivity masses, averaged over each edge's carriers at 300 K", "program": "The DFT code and BoltzTraP2 26.3.1"}, "notes": ["The layers lie in the ab plane.", "A carrier's mass is the harmonic mean over directions.", "The distance to the next band is the least at one k-point, among the states within 0.1 eV of the edge.", "A density-of-states mass is that of one band with both spins which would hold as many carriers.", "The moments are held in their order, which a real crystal may have lost at 300 K. Another order, even of nearly the same energy, can halve or double a heavy mass.", "Values are capped at 50 mₑ. A heavier mass is only rough, and the interpolation's noise can make it far too light.", "The calculated cell is nearly 3 copies of a smaller one. That folds the bands, so the next band can be the same one, brought from another wavevector.", "These masses can depend strongly on the U, and with the same U two codes differed by a quarter in one of our tests. Real carriers in such a crystal may hop as small polarons, which are left out.", "The remaining notes are on the crystal's structure and ground state.", "r²SCAN binds monovalent Cu in halides too weakly against divalent Cu and the metal, by 0.3 to 0.5 eV for each Cu atom in our tests against measurement. So it makes the real CuCl, CuBr and CuI unstable, and halides with less Cu too stable.", "r²SCAN+U+rVV10 can choose the wrong magnetic order, or give one to a crystal that really has none."], "caution": "Some of these results are doubtful; see the notes after them.", "values": {"electron_mass_mₑ": 12, "electron_masses_by_direction_mₑ": {"along b": 4.1, "at 21° from a": "over 50", "along [10−1]": "over 50"}, "electron_mass_within_layers_mₑ": 8.1, "electron_density_of_states_mass_mₑ": 9.8, "effective_density_of_conduction_states_at_300_K_per_cm3": 7.8e+20, "distance_to_the_next_conduction_band_of_its_spin_eV": 3.7, "distance_to_the_conduction_bottom_of_the_other_spin_eV": 3.08, "hole_mass_mₑ": 6.5, "hole_masses_by_direction_mₑ": {"along b": 5.3, "along a": 5.8, "normal to the ab plane": 10}, "hole_mass_within_layers_mₑ": 5.5, "hole_density_of_states_mass_mₑ": 7.6, "effective_density_of_valence_states_at_300_K_per_cm3": 5.2e+20, "distance_to_the_next_valence_band_of_its_spin_eV": 0.0, "distance_to_the_valence_top_of_the_other_spin_eV": 0.53}, "structure": {"cell": {"a": 6.422, "b": 10.849, "c": 11.771, "beta": 80.51}, "sites": [["Cu", "2a", 0, 0, 0], ["Mn", "2d", 0, 0.5, 0.5], ["Mn", "4g", 0, 0.3384, 0], ["Mn", "4h", 0, 0.1667, 0.5], ["Cl", "4i", 0.2043, 0, 0.3798], ["Cl", "4i", 0.389, 0, 0.8734], ["Cl", "8j", 0.117, 0.1557, 0.1126], ["Cl", "8j", 0.2043, 0.3328, 0.3787]], "relaxed_in": "r²SCAN+U+rVV10 (U = 1.7 eV on Mn)", "starting_structure": "a calculated one from the Alexandria database"}, "ground_state": {"method": "r²SCAN+U+rVV10", "program": "dft", "energy_above_hull_meV_per_atom": 14, "magnetic_order": "ferrimagnetic", "kind_of_order_is_decided_in_this_method": false}, "notes_on_the_results": {"notes": ["Electrons: 4.14 mₑ along b, 200 at 21° from a and 470 along [10−1], with a harmonic mean of 12.1. Within the layers the mass runs from 4.14 mₑ along b to 210 along a, with a harmonic mean of 8.13, or 7.65 with the heavier counted as 50. Their density-of-states mass, that of one band with both spins which would hold as many carriers as all their valleys do, is 9.85 mₑ. At the edge's own wavevector, the next band of its spin lies 4.68 eV higher. Among the states within 0.1 eV of the edge, that vertical distance falls to about 3.70 eV. The other spin's edge lies about 3.08 eV higher.", "Two bands of one spin meet at the valence top, to within 5 meV.", "The gap of these bands, 0.71 eV, is well under HSE06's, 2.03, but HSE06 can overstate the gaps of such compounds, so either may be the nearer.", "The remaining notes are on the crystal's structure and ground state.", "The magnetic order is undecided, since the lowest states are too close to rank with confidence.", "The gap depends on the order: in r²SCAN+U+rVV10 and on the same k-points, another state, with opposed spins and no net moment, has a gap that is 0.06 eV wider.", "The crystal has moments on Cu, which has no U, and in our tests on such compounds the gap in r²SCAN+U+rVV10 was typically a third of HSE06's."], "on_the_method": {"known_error": "We have no test on magnets or on bands as narrow as its electrons' and holes', whose masses depend strongly on the functional and the U, and whose real carriers often hop as small polarons."}}, "run_times": {"this_property": ["r²SCAN+U+rVV10 single point with band energies, 7 runs (18 atoms, 128 k-points, spin-polarised): from 16 s (bands at 9 k-points) to 1.9 min (bands at 292 k-points) on 16 vCPUs, summing to 7.6 min.", "BoltzTraP2, band interpolation and Boltzmann transport (18 atoms, 11 bands, 567 irreducible k-points): 29 s on 4 vCPUs (Intel Xeon).", "Together these used 2.1 vCPU-hours."]}}